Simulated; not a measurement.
{"formula": "MoMn2B4", "space_group": "Immm", "property": "optical response and colour of a metal", "method": {"name": "r²SCAN", "program": "dft", "known_error": "In our tests on 21 metals, its reflectance near 633 nm missed the measured one by 4 percentage points in the median, but by 19 to 28 in copper, TiN and AuAl₂, and in an earlier test by 38 in VN."}, "notes": ["The spectrum is that of independent particles, without local fields or spin–orbit coupling. The free electrons' damping isn't calculated, but taken as 0.1 eV. The transitions between bands are smeared by 0.1 eV, and their lifetimes, which would smooth peaks and dips, are left out.", "A reflectance is a flat surface's at normal incidence, and the colour is that of its mirror reflection in daylight. They and ε are means over polarisations. The film is free-standing and has that mean ε, and the sunlight is AM1.5G. The sphere is far smaller than the wavelength, and a value for a range is a mean over photon energy.", "These are the figures of the magnetic order that is given, and can change much with that order. The plasma energy and colour can be far off if the moments are false.", "The lowest plasmon is taken as the first energy at which ε₁ rises through zero with an ε₂ under 2, or under 5 if that zero is sharp.", "The remaining notes are on the crystal's structure and ground state.", "r²SCAN can give a metal moments that are too large, or that the real one lacks, and can choose the wrong order."], "values": {"unscreened_plasma_energy_of_free_electrons_eV": 4.61, "least_unscreened_plasma_energy_over_polarisations_eV": 4.2, "polarisation_of_plasmon_and_onset": "along a", "lowest_plasmon_eV": null, "interband_onset_eV": null, "reflectance_percent": {"450 nm": 52, "550 nm": 54, "633 nm": 54, "650 nm": 54}, "permittivity_at_633_nm": {"ε1": 2.5, "ε2": 23}, "interband_ε2": {"0.5 eV": 48, "0.75 eV": 36, "1 eV": 32, "1.25 eV": 29, "1.5 eV": 27, "2 eV": 22, "3 eV": 15, "5 eV": 9.7}, "colour_CIELAB": {"L*": 78, "a*": 0, "b*": 2, "C*": 2}, "sunlight_absorbed_by_an_opaque_piece_percent": 43, "daylight_through_a_10_nm_film_percent": 21, "width_of_hyperbolic_range_eV": 0.0, "absorption_of_a_small_sphere_in_water_um2_per_um3": {"400 to 700 nm": 13, "700 to 1350 nm": 5.0}, "mean_interband_ε2_from_800_to_2500_nm": 33}, "structure": {"cell": {"a": 3.006, "b": 3.084, "c": 12.892}, "sites": [["Mo", "2a", 0, 0, 0], ["Mn", "4j", 0.5, 0, 0.1867], ["B", "4i", 0, 0, 0.4288], ["B", "4j", 0.5, 0, 0.3542]], "relaxed_in": "r²SCAN", "starting_structure": "a calculated one from the Materials Project"}, "ground_state": {"method": "r²SCAN", "program": "dft", "energy_above_hull_meV_per_atom": 12, "magnetic_order": "ferromagnetic"}, "notes_on_the_results": {"notes": ["The free electrons' plasma energy is 4.61 eV (4.8 along a, 4.8 along b and 4.2 along c). The plasmon is given for light polarised along a, where the crystal conducts best. That polarisation's ε₁ first rises through zero at 1.64 eV, but with an ε₂ of 20 that is too damped to count as a plasmon. That polarisation has no plasmon up to 24 eV.", "For light polarised along a, the ε₂ of the transitions between bands is already over 1 at 0.3 eV, the lowest energy that is looked at, so no onset is given.", "At 633 nm, by axis, ε is 4.6 + 18i along a, 5.2 + 24i along b and −2.2 + 26i along c. Depending on the polarisation, it reflects 48% along a, 54% along b and 59% along c, a contrast of 11 points.", "The absorption of a small sphere of it in water has no strong, clear peak between 0.5 and 5 eV, but rises to 41 μm² per μm³ by 5 eV. The sphere's plasmon needs ε₁ near −3.5 and a small ε₂.", "From 6.12 eV to 7.87 eV, ε₁ is negative for one polarisation and positive for another, and that is the widest of several such stretches. But to count as hyperbolic it has to be larger in size than ε₂ in both, and no such range is 0.05 eV wide. Within that stretch it comes nearest at 7.43 eV, where ε is 0.24 + 8.0i along a, −1.3 + 7.9i along b and 1.1 + 6.9i along c."]}, "run_times": {"this_property": ["r²SCAN single point with independent-particle optics (7 atoms, 1,536 k-points, 37 empty bands, spin-polarised): 3.1 min on 16 vCPUs (Intel Xeon)."]}}